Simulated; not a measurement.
{"formula": "La3MgAlS7", "space_group": "P6_3", "property": "point defect", "of": {"defect": "V on Mg's site"}, "method": {"name": "HSE06 supercell at one k-point, with the atoms held where r²SCAN left them after a search in PBEsol, and corrected for its size", "program": "VASP 6.6.1, with our DFT code for the band gap and the permittivities, and pydefect 0.10.1 for the correction", "known_error": "Twelve levels of V to Ni in five semiconductors, none an oxide or halide, lay 0.2 eV too near the valence band on average and up to 0.75."}, "notes": ["Charges from +3 to −3 were calculated, in a supercell of 48 atoms whose images lie 10.3 Å apart. There, at one mean-value k-point, away from Γ, VASP relaxed 37 defect structures with PBEsol, and then, with r²SCAN, the best at each charge that the defect held. A relaxation stops, often at its first step in the second functional, once it is predicted to gain under 4 meV more in the first or 8 meV in the second, and that gain is counted. One that runs out of steps may have up to 50 meV left. The size correction (after Kumagai and Oba) uses a static permittivity of 15.4 to 20.0 by axis.", "Only the nearest neighbours are listed, so longer bonds may be left out.", "The remaining notes are on the crystal's structure and ground state.", "The gap in r²SCAN is typically 20 to 30% too narrow, by our tests."], "caution": "Some of these results are doubtful; see the notes after them.", "values": {"host_band_gap_eV": 3.37, "stable_charges": [2, 1, 0], "transition_levels": [{"charges": "+2/+1", "above_valence_band_eV": 0.15, "below_conduction_band_eV": 3.22}, {"charges": "+1/0", "above_valence_band_eV": 1.27, "below_conduction_band_eV": 2.1}]}, "structure": {"cell": {"a": 10.251, "c": 6.116}, "sites": [["La", "6c", 0.1396, 0.376, 0], ["Mg", "2a", 0, 0, 0.2909], ["Al", "2b", "1/3", "2/3", 0.4201], ["S", "2b", "1/3", "2/3", 0.7834], ["S", "6c", 0.0886, 0.234, 0.5473], ["S", "6c", 0.1031, 0.5833, 0.2743]], "relaxed_in": "r²SCAN", "starting_structure": "a calculated one from the Materials Project"}, "ground_state": {"method": "r²SCAN", "program": "our DFT code", "energy_above_hull_meV_per_atom": 0, "magnetic_order": "none"}, "notes_on_the_results": {"notes": ["VASP then ran HSE06 on six of the defect's structures and on the perfect cell, with the atoms held. Those are the states that were stable in r²SCAN or might become so, with any other spin that lay lowest in PBEsol but that neither of the two could hold, and the hybrid hasn't tested any other charge. The valence-band top is the perfect cell's highest level, moved by r²SCAN's step from its k-point to the true top, and the gap of 3.4 eV is HSE06's by our DFT code.", "As the Fermi level rises through the gap, the defect's charge goes from +2 to +1, then 0. (+2/+1) lies 0.15 eV above the valence-band top and 3.22 eV below the conduction-band bottom. (+1/0) lies 1.27 eV above the valence-band top and 2.10 eV below the conduction-band bottom. No negative state was found to be stable in the gap (though the crossing (0/−1) lies only 0.16 eV inside the conduction band).", "Counting from the valence-band top, the study from r²SCAN's energies, in the same gap, has (+2/+1) at 0.47 eV; (+1/0) at 1.34 eV.", "At a charge of +2, with one unpaired electron and 87% of the atoms' spin on one V, it has 6 S at 2.37 to 2.51 Å and 2 Mg at 3.08 to 3.14 Å, where Mg had 6 S at 2.57 to 2.62 Å and 2 Mg at 3.06 Å. At a charge of +1, with two unpaired electrons and 95% of the atoms' spin on one V, it has 6 S at 2.46 to 2.52 Å and 2 Mg at 3.04 to 3.10 Å, where Mg had 6 S at 2.57 to 2.62 Å and 2 Mg at 3.06 Å. At a charge of 0, with three unpaired electrons and 96% of the atoms' spin on one V, it has 6 S at 2.56 Å and 2 Mg at 3.01 to 3.08 Å, where Mg had 6 S at 2.57 to 2.62 Å and 2 Mg at 3.06 Å.", "In HSE06 some of the charge is in a band at a charge of −3, so that state is left out.", "Where V has a partly filled d or f shell, its levels are less sure, since its structures and spins come from semilocal functionals, and a hybrid too can misplace such a shell. Much of the conduction-band bottom lies on La, whose 4f levels r²SCAN misplaces, so the defect's levels are less sure than usual. That near the valence-band top, and at so high a charge, (+2/+1) may not lie in the gap at all, given the error of the correction for the cell's size.", "HSE06 often makes so wide a gap too narrow, by a few tenths of an eV or, in the widest, by over 2 eV, so levels may lie further from one edge or both than is given, and one just inside the true gap may be missed."]}, "run_times": {"this_property": ["Our DFT code, r²SCAN single point (24 atoms, 36 k-points): 25 s on 4 vCPUs (Intel Xeon).", "Our DFT code, HSE06 single point with band energies (24 atoms, 36 k-points, bands at 1 k-point): 2.5 min on 32 vCPUs (Intel Xeon).", "Our DFT code, r²SCAN single point with band energies (24 atoms, 45 k-points, bands at 4 k-points): 27 s on 4 vCPUs (Intel Xeon).", "Our DFT code, r²SCAN DFPT Γ-point phonons, permittivity and Born charges with their ground state (24 atoms, 36 k-points, further k-points of its own for the field's response): 2.2 min on 16 vCPUs (AMD EPYC).", "pydefect, finite-size charge corrections, 45 runs: 2 to 3 s each on 4 vCPUs, summing to 99 s.", "Its runs, timed or not, include those on the perfect crystal, and the semilocal search for the defect's structures."]}}